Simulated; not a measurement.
{"material": "amorphous SiO₂/largely crystalline HfO₂ with an oxide layer of 75% Ta and 25% Dy", "family": "dipole layers between amorphous silica and largely crystalline hafnia", "design": {"dopant": "Dy", "codopant": "Ta", "share": 75}, "added_cations_1e14_per_cm2": {"Dy": 1.81, "Ta": 5.44}, "method": "Learned potentials made this structure. NEP89 quenched the two films, and PET-MAD relaxed them, and then, with every mass set to 25 u, melted the middle of the stack at 5000 K, held it at 3200 K for 4.5 ps, cooled it to 1400 K in 9 ps and then to 100 K, and relaxed it. r²SCAN in our DFT code at 500 eV (PAW, Γ point, dipole correction) then relaxed it for up to 12 steps, towards 0.12 eV/Å. Atoms tagged 0 stayed where the potentials put them, and those tagged 2 moved as one body. The undoped stacks' and crystalline oxides' values were calculated beforehand in our DFT code, with the same PAW files. A threshold shift is the vacuum step of a blank, which is the same stack with a layer of HfO₂, less this stack's. The learned potential is poor for open 4f shells, so it melted Y in place of Dy, and only the DFT relaxation tells the two apart. There Dy is trivalent, with its 4f electrons held in the core, so their levels are left out of the gap.", "check_against_measurements": "This method missed its check: for six elements, differences between mean shifts were 0.32 V off, where 0.25 was allowed and predicting no change gives 0.44. That supports a large change's direction, and not its size. The other quantities are unchecked. Measured with Dy alone, in other stacks: about −0.25 V from a 1 nm cap, of which an unknown share reached the interface (Van Elshocht et al., Journal of Vacuum Science and Technology B 27, 209, 2009).", "limits": "There is no silicon channel, gate metal or fixed charge, and the layer was put at the interface by hand. The potentials have no explicit long-range electrostatics. PET-MAD's energies favour large dipoles more than r²SCAN's do, so it probably exaggerates differences between layers. The slab's free faces can set its gap. The melt's height is fixed by an assumed volume for each oxide, which the added thickness mostly repeats.", "note": "This is one small glass. Its step scatters from glass to glass by 0.6 to 1.2 V, depending on the layer, so only the mean of many is a prediction. A state's shares are as our DFT code divides it among the atoms, and another division would give other shares.", "caution": "Some of these results are doubtful; see the notes after them.", "zero_of_the_shifts": "The blank only adds HfO₂ to HfO₂, which should shift nothing, yet its vacuum step lies 0.26 ± 0.05 V from that of the stack with no layer, for an unknown cause. So the zero of these shifts is unsure by about that much, and those from the blank were mostly more negative than the measured ones. This layer's mean shift is negative from the blank and positive from the stack with no layer, so the calculation doesn't show which way it moves a threshold.", "threshold_shift_of_all_cells_V": {"mean": -0.129, "standard_error": 0.079, "cells": 127, "mean_from_the_stack_with_no_layer": 0.136}, "r2SCAN": {"vacuum_step_hafnia_less_silica_eV": -1.825, "slab_gap_eV": 3.345, "highest_filled_state_shares": {"O": 0.94, "Si": 0.03, "Hf": 0.0, "Ta": 0.0, "Dy": 0.02}, "lowest_empty_state_shares": {"O": 0.33, "Si": 0.01, "Hf": 0.05, "Ta": 0.6, "Dy": 0.01}, "threshold_shift_V": 0.003, "largest_force_left_eV_per_angstrom": 0.119, "dopants": {"Dy": {"effective_coordination_number": 4.68, "oxygen_bond_angstrom": 2.25, "share_of_its_oxygens_on_Si": 0.4, "share_of_its_oxygens_on_Hf": 0.2}, "Ta": {"effective_coordination_number": 5.15, "oxygen_bond_angstrom": 1.96, "share_of_its_oxygens_on_Si": 0.25, "share_of_its_oxygens_on_Hf": 0.57}}, "Si_O_Si_bridges": 41, "oxygens_on_one_Si": 14, "O_O_bonds": 0}, "structure_from_the_learned_potentials": {"cell_angstrom": [10.5, 10.5, 30.0], "elements": "O O Si O O O O O O Si Si Si Si O O Si O Si O O O Si Si O O Si O O Si O O O O Si O Si Si O O Si O O O O O O O O Si O O O Si O O O O Si Si Si Si O Si Si O O O O O Si O O Hf O O Hf O Hf Hf O O O Hf Hf O O Hf O Hf O Hf O O O Hf O Hf O O O O O Hf O O O O O O O O O O O O O O O O Hf O O Hf Hf O O O Hf O O Hf Hf O O O Hf O O Hf Hf O Hf Hf Hf O O Ta O Ta O O O O O Dy O O Ta O Dy O O O Ta Ta O O O Ta O", "tags": "11001001010010001110111011101010100111100110100101100101011000010011101021212121212121112222221211111221222211121111211111121122221122221221212211111111111111111111111111", "positions_angstrom": [[1.6, 2.222, 10.368], [4.389, 8.956, 9.94], [0.344, 5.976, 6.365], [9.718, 9.804, 5.553], [6.129, 4.303, 10.648], [4.152, 6.838, 8.052], [7.251, 0.693, 5.438], [8.949, 5.122, 14.131], [0.529, 8.757, 7.672], [8.732, 0.256, 10.513], [0.458, 9.596, 9.044], [3.5, 6.407, 6.625], [4.358, 6.011, 14.192], [6.832, 5.11, 6.915], [0.654, 3.058, 8.096], [5.507, 4.121, 6.783], [7.226, 0.033, 9.869], [3.08, 9.208, 10.885], [8.421, 5.603, 11.601], [6.113, 8.684, 8.057], [3.492, 4.596, 10.566], [4.779, 3.72, 9.906], [7.083, 5.639, 10.638], [4.323, 5.068, 6.168], [1.415, 1.211, 15.187], [2.857, 1.677, 15.93], [10.365, 5.473, 17.683], [5.189, 3.599, 8.291], [0.366, 2.04, 9.369], [5.562, 2.706, 5.911], [6.075, 6.918, 10.852], [8.28, 10.356, 7.641], [1.371, 2.222, 19.94], [6.818, 10.139, 8.324], [4.544, 0.043, 5.521], [2.661, 4.417, 12.019], [2.967, 1.803, 11.144], [6.072, 9.1, 12.351], [8.878, 0.111, 12.09], [5.759, 1.071, 6.075], [3.595, 9.379, 7.672], [5.479, 6.733, 13.3], [4.319, 2.201, 10.316], [9.48, 6.137, 7.294], [3.476, 5.102, 13.209], [8.721, 3.647, 7.645], [3.735, 7.748, 5.663], [1.69, 9.038, 10.053], [0.486, 8.895, 6.038], [9.408, 1.762, 10.079], [7.791, 5.758, 9.197], [1.92, 6.02, 6.842], [4.563, 8.34, 8.476], [6.488, 0.82, 13.846], [1.916, 9.595, 5.593], [9.269, 1.406, 14.794], [0.292, 7.362, 5.468], [5.266, 7.732, 12.039], [6.327, 9.74, 13.819], [8.717, 0.44, 6.169], [3.476, 9.358, 6.043], [0.119, 4.393, 5.886], [10.071, 3.192, 6.88], [10.483, 2.022, 15.635], [9.642, 1.796, 6.168], [0.574, 0.648, 8.668], [3.613, 8.076, 11.972], [2.804, 2.814, 12.407], [3.033, 0.22, 11.509], [8.234, 5.179, 7.782], [9.61, 9.489, 9.9], [5.866, 0.78, 7.671], [6.58, 5.884, 23.036], [0.734, 10.153, 18.788], [4.831, 6.997, 22.745], [6.38, 1.668, 18.989], [6.579, 4.51, 24.508], [4.898, 9.657, 20.45], [1.332, 3.22, 24.136], [6.529, 5.678, 20.922], [3.082, 4.511, 24.507], [6.534, 0.421, 20.868], [8.331, 8.47, 24.132], [1.087, 9.309, 20.556], [1.334, 9.725, 22.549], [2.837, 9.058, 16.913], [8.284, 9.688, 20.358], [10.049, 0.39, 20.912], [3.08, 5.884, 23.033], [3.08, 9.76, 24.508], [10.081, 0.637, 23.032], [10.081, 4.513, 24.508], [3.081, 2.07, 24.562], [6.581, 7.32, 24.561], [10.172, 1.617, 19.188], [1.332, 4.474, 22.552], [4.371, 4.304, 17.02], [9.822, 8.377, 20.603], [8.104, 5.888, 18.953], [1.12, 8.947, 15.079], [4.862, 0.207, 18.682], [8.329, 4.475, 22.553], [8.331, 3.22, 24.135], [1.505, 7.497, 19.741], [10.081, 2.072, 24.56], [3.08, 7.319, 24.558], [4.831, 1.748, 22.745], [10.081, 7.323, 24.56], [0.195, 3.592, 15.611], [5.695, 2.741, 17.377], [9.873, 5.771, 20.791], [8.329, 9.724, 22.548], [8.379, 8.423, 18.534], [8.231, 0.773, 19.025], [6.633, 8.452, 20.492], [4.369, 7.984, 19.457], [8.33, 6.999, 22.744], [2.994, 0.006, 20.709], [6.834, 3.402, 19.948], [4.771, 9.736, 16.603], [3.371, 5.597, 20.862], [9.343, 3.328, 19.668], [6.465, 7.115, 19.01], [6.58, 0.634, 23.035], [10.422, 1.429, 17.173], [6.802, 0.041, 16.726], [10.08, 9.763, 24.501], [1.332, 8.47, 24.132], [4.83, 9.722, 22.551], [1.332, 1.751, 22.745], [9.979, 6.983, 18.928], [3.063, 1.768, 19.237], [4.832, 4.472, 22.55], [6.582, 2.07, 24.561], [6.582, 9.761, 24.507], [4.831, 8.468, 24.134], [8.137, 3.798, 16.432], [8.331, 1.751, 22.744], [3.08, 0.634, 23.036], [4.919, 4.274, 20.402], [1.33, 7.0, 22.743], [3.1, 6.496, 19.121], [10.08, 5.885, 23.036], [4.832, 3.219, 24.134], [6.1, 8.113, 17.29], [4.728, 2.244, 20.255], [1.016, 9.9, 16.866], [5.056, 5.196, 15.394], [9.428, 5.025, 16.052], [1.101, 5.005, 12.072], [0.618, 7.974, 17.387], [3.054, 3.246, 15.994], [10.013, 7.645, 12.856], [9.555, 9.653, 16.337], [9.723, 9.711, 13.775], [3.415, 3.784, 18.84], [0.603, 6.135, 14.949], [1.775, 7.213, 15.841], [2.795, 6.036, 17.177], [7.13, 1.892, 15.539], [2.458, 1.055, 17.421], [5.228, 9.111, 14.83], [5.136, 5.565, 18.66], [7.918, 8.703, 16.483], [8.336, 4.666, 20.44], [7.731, 9.059, 14.506], [3.312, 7.103, 14.786], [4.187, 0.891, 15.567], [9.933, 5.854, 12.754], [8.495, 6.94, 16.244]]}, "structure_after_r2SCAN": {"cell_angstrom": [10.5, 10.5, 30.0], "elements": "O O Si O O O O O O Si Si Si Si O O Si O Si O O O Si Si O O Si O O Si O O O O Si O Si Si O O Si O O O O O O O O Si O O O Si O O O O Si Si Si Si O Si Si O O O O O Si O O Hf O O Hf O Hf Hf O O O Hf Hf O O Hf O Hf O Hf O O O Hf O Hf O O O O O Hf O O O O O O O O O O O O O O O O Hf O O Hf Hf O O O Hf O O Hf Hf O O O Hf O O Hf Hf O Hf Hf Hf O O Ta O Ta O O O O O Dy O O Ta O Dy O O O Ta Ta O O O Ta O", "tags": "11001001010010001110111011101010100111100110100101100101011000010011101021212121212121112222221211111221222211121111211111121122221122221221212211111111111111111111111111", "positions_angstrom": [[1.566, 2.212, 10.385], [4.387, 8.953, 9.939], [0.344, 5.976, 6.365], [9.718, 9.804, 5.553], [6.08, 4.274, 10.652], [4.152, 6.838, 8.052], [7.251, 0.693, 5.438], [8.781, 5.12, 14.112], [0.529, 8.757, 7.672], [8.713, 0.262, 10.512], [0.458, 9.596, 9.044], [3.5, 6.407, 6.625], [4.179, 6.006, 14.23], [6.832, 5.11, 6.915], [0.654, 3.058, 8.096], [5.507, 4.121, 6.783], [7.213, 0.026, 9.868], [3.068, 9.197, 10.866], [8.357, 5.554, 11.586], [6.113, 8.684, 8.057], [3.437, 4.572, 10.56], [4.738, 3.706, 9.894], [7.028, 5.608, 10.627], [4.323, 5.068, 6.168], [1.086, 1.137, 15.222], [2.544, 1.598, 15.93], [10.048, 5.384, 17.73], [5.189, 3.599, 8.291], [0.349, 2.037, 9.364], [5.562, 2.706, 5.911], [6.013, 6.869, 10.893], [8.28, 10.356, 7.641], [1.008, 2.138, 19.98], [6.818, 10.139, 8.324], [4.544, 0.043, 5.521], [2.58, 4.394, 12.0], [2.942, 1.788, 11.142], [5.954, 9.05, 12.373], [8.808, 0.123, 12.097], [5.759, 1.071, 6.075], [3.595, 9.379, 7.672], [5.337, 6.708, 13.363], [4.283, 2.187, 10.301], [9.48, 6.137, 7.294], [3.343, 5.109, 13.205], [8.721, 3.647, 7.645], [3.735, 7.748, 5.663], [1.688, 9.029, 10.026], [0.486, 8.895, 6.038], [9.39, 1.76, 10.07], [7.747, 5.748, 9.192], [1.92, 6.02, 6.842], [4.563, 8.34, 8.476], [6.228, 0.781, 13.866], [1.916, 9.595, 5.593], [8.958, 1.347, 14.865], [0.292, 7.362, 5.468], [5.175, 7.666, 12.06], [6.125, 9.7, 13.842], [8.717, 0.44, 6.169], [3.476, 9.358, 6.043], [0.119, 4.393, 5.886], [10.071, 3.192, 6.88], [10.175, 1.973, 15.69], [9.642, 1.796, 6.168], [0.574, 0.648, 8.668], [3.536, 8.027, 11.938], [2.775, 2.799, 12.408], [3.023, 0.204, 11.501], [8.234, 5.179, 7.782], [9.614, 9.506, 9.915], [5.866, 0.78, 7.671], [6.164, 5.742, 23.072], [0.413, 10.09, 18.831], [4.415, 6.855, 22.781], [6.021, 1.578, 19.038], [6.162, 4.369, 24.544], [4.51, 9.549, 20.472], [0.916, 3.078, 24.172], [6.132, 5.573, 20.965], [2.665, 4.369, 24.543], [6.139, 0.311, 20.906], [7.915, 8.328, 24.168], [0.716, 9.208, 20.586], [0.917, 9.583, 22.585], [2.557, 8.982, 16.962], [7.912, 9.582, 20.386], [9.667, 0.286, 20.945], [2.663, 5.742, 23.07], [2.664, 9.619, 24.544], [9.665, 0.495, 23.068], [9.664, 4.371, 24.545], [2.665, 1.928, 24.599], [6.165, 7.178, 24.597], [9.803, 1.541, 19.24], [0.916, 4.333, 22.588], [4.065, 4.225, 17.035], [9.45, 8.278, 20.624], [7.728, 5.814, 18.988], [0.859, 8.894, 15.129], [4.516, 0.101, 18.703], [7.913, 4.333, 22.589], [7.915, 3.078, 24.172], [1.138, 7.393, 19.799], [9.665, 1.93, 24.596], [2.664, 7.178, 24.594], [4.415, 1.606, 22.782], [9.665, 7.181, 24.596], [-0.076, 3.536, 15.635], [5.392, 2.655, 17.404], [9.481, 5.666, 20.834], [7.913, 9.583, 22.584], [8.047, 8.367, 18.557], [7.865, 0.685, 19.07], [6.256, 8.357, 20.496], [3.995, 7.856, 19.497], [7.914, 6.857, 22.78], [2.61, -0.101, 20.749], [6.44, 3.313, 19.982], [4.482, 9.656, 16.608], [2.964, 5.466, 20.893], [8.95, 3.222, 19.751], [6.079, 7.019, 19.025], [6.164, 0.492, 23.071], [10.106, 1.412, 17.234], [6.512, -0.028, 16.739], [9.664, 9.621, 24.538], [0.916, 8.328, 24.168], [4.414, 9.58, 22.587], [0.916, 1.61, 22.781], [9.623, 6.9, 18.931], [2.685, 1.682, 19.257], [4.416, 4.331, 22.586], [6.165, 1.928, 24.598], [6.165, 9.619, 24.543], [4.415, 8.326, 24.17], [7.853, 3.787, 16.377], [7.914, 1.609, 22.78], [2.664, 0.492, 23.072], [4.532, 4.162, 20.441], [0.914, 6.858, 22.779], [2.712, 6.373, 19.163], [9.664, 5.743, 23.072], [4.416, 3.077, 24.17], [5.796, 8.031, 17.306], [4.342, 2.14, 20.296], [0.722, 9.823, 16.917], [4.805, 5.159, 15.457], [9.168, 4.991, 16.041], [1.01, 4.962, 12.058], [0.359, 7.891, 17.426], [2.778, 3.16, 15.99], [9.871, 7.608, 12.893], [9.287, 9.592, 16.427], [9.52, 9.664, 13.809], [3.057, 3.683, 18.841], [0.418, 6.068, 14.993], [1.561, 7.169, 15.88], [2.521, 5.96, 17.199], [6.846, 1.848, 15.561], [2.136, 0.986, 17.425], [5.024, 9.058, 14.848], [4.773, 5.458, 18.705], [7.63, 8.658, 16.523], [7.941, 4.588, 20.48], [7.529, 9.04, 14.541], [3.114, 7.085, 14.832], [3.858, 0.78, 15.576], [9.837, 5.817, 12.761], [8.25, 6.902, 16.283]]}, "notes_on_the_results": {"known_limit": "Where our DFT code holds a lanthanide's 4f shell in the core, it uses pslibrary's PAW files with an added f projector. That projector was set by agreement with VASP, so a repeat in VASP isn't wholly independent. "}, "run_times": ["melt and quench of 2 cells with the learned potential PET-MAD, 64 runs (170 atoms): 2,599 to 6,915 s each on 4 vCPUs (AMD EPYC, Intel Xeon).", "r²SCAN relaxation in our DFT code, 128 runs (170 atoms): 125 to 1,267 s each on 16 vCPUs (AMD EPYC, Intel Xeon).", "HSE06 single point in our DFT code, 4 runs (170 atoms): 543 to 1,200 s each on 16 vCPUs (AMD EPYC, Intel Xeon)."]}